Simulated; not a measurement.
{"formula": "BaMgCuSn2", "space_group": "I-4m2", "property": "plasma frequency and Fermi velocity", "method": {"name": "r²SCAN", "program": "The DFT code and BoltzTraP2 26.3.1", "known_error": "In our tests on 28 metals, its plasma frequencies missed the measured ones by 13% in the median and were mostly too high, most of all in the magnets Fe and FeSn, at 1.7 and 2.6 times the measured."}, "notes": ["BoltzTraP2 interpolated the bands from 153 irreducible k-points. The sums over the Fermi surface are at 300 K, without spin–orbit coupling. The plasma frequency is Drude's, unscreened. All electrons are taken to have one mean free path λ, which isn't calculated. Correlations that make electrons heavier are left out."], "structure": {"cell": {"a": 4.725, "c": 11.869}, "sites": [["Ba", "2a", 0, 0, 0], ["Mg", "2c", 0, 0.5, 0.25], ["Cu", "2d", 0, 0.5, 0.75], ["Sn", "4e", 0, 0, 0.3766]], "relaxed_in": "r²SCAN", "starting_structure": "a calculated one from the Alexandria database"}, "values": {"plasma_frequency_eV": 3.94, "rms_fermi_velocity_1e5_m_per_s": 7.62, "resistivity_times_mean_free_path_1e-16_ohm_m2": 24.7, "lowest_plasma_frequency_eV": 3.29, "highest_plasma_frequency_eV": 4.23, "resistivity_times_mean_free_path_along_best_axis_1e-16_ohm_m2": 22.2, "resistivity_times_mean_free_path_along_worst_axis_1e-16_ohm_m2": 31.7}, "ground_state": {"method": "r²SCAN", "program": "dft", "energy_above_hull_meV_per_atom": 68, "magnetic_order": "none"}, "notes_on_the_results": {"notes": ["The plasma frequency is 4.23 eV in the ab plane and 3.29 along c, with a root mean square of 3.94. On their own k-mesh, these sums have 0.27 states per eV and atom at the Fermi level.", "The resistivity times λ is 22.2 × 10⁻¹⁶ Ω m² in the ab plane and 31.7 along c, with a harmonic mean of 24.7."]}, "run_times": {"this_property": ["r²SCAN single point with band energies, 3 runs (5 atoms, 400 k-points): from 16 s (bands at 65 k-points) to 35 s (bands at 320 k-points) on 4 vCPUs (AMD EPYC), summing to 76 s.", "BoltzTraP2, band interpolation and Boltzmann transport, 2 runs (5 atoms, 3 bands): 8 s (65 irreducible k-points) and 9 s (153 irreducible k-points) on 4 vCPUs (AMD EPYC).", "Together these used 6.2 vCPU-minutes."]}}